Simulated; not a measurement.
{"formula": "Cs3Nb2AsSe11", "space_group": "Cc", "property": "a calculation that gave no result", "of": "a U for most anions' p and metals' d shells, and the gap", "method": {"name": "ACBN0, starting from the crystal as relaxed in r²SCAN+rVV10", "program": "Octopus 16.4", "in_general": "ACBN0 gives most anions' p shells and most metals' filled or filling d shells a U, from their Hartree–Fock energy, self-consistently in PBEsol without spin–orbit coupling. Its orbitals aren't orthogonalised, which can change gaps by 1 eV. A magnet starts from its ground state's order, and its orbitals' states aren't searched. On 67 crystals, four magnetic, our tests missed measured gaps by 0.5 eV on average, and by up to 2.4. Our own scripts read the gaps from them."}, "notes": ["Its times may leave out other runs that it had begun."], "structure": {"cell": {"a": 15.275, "b": 13.748, "c": 10.223, "beta": 98.51}, "sites": [["Cs", "4a", 0, 0.0682, 0], ["Cs", "4a", 0.1064, 0.4217, 0.7595], ["Cs", "4a", 0.2501, 0.0761, 0.6695], ["Nb", "4a", 0.1967, 0.2325, 0.2742], ["Nb", "4a", 0.3784, 0.2998, 0.0877], ["As", "4a", 0.4628, 0.1658, 0.8279], ["Se", "4a", 0.0268, 0.1659, 0.6712], ["Se", "4a", 0.0874, 0.31, 0.0856], ["Se", "4a", 0.1132, 0.3379, 0.4324], ["Se", "4a", 0.1305, 0.0868, 0.3299], ["Se", "4a", 0.2024, 0.2122, 0.0195], ["Se", "4a", 0.2929, 0.4608, 0.029], ["Se", "4a", 0.3005, 0.4055, 0.2478], ["Se", "4a", 0.3229, 0.2586, 0.4736], ["Se", "4a", 0.3638, 0.1716, 0.2918], ["Se", "4a", 0.3907, 0.1115, 0.013], ["Se", "4a", 0.3954, 0.3221, 0.8352]], "relaxed_in": "r²SCAN+rVV10", "starting_structure": "a measured one from the Crystallography Open Database"}, "notes_on_the_results": {"notes": ["The calculation was stopped at our limit on time or memory, which doesn't show that ACBN0 fails here."]}, "run_times": {"this_calculation": ["Octopus, PBEsol ACBN0 self-consistent DFT+U ground state, unfinished (34 atoms, 2×2×2 k-mesh, 60×62×62 real-space grid): 5.8 h on 60 vCPUs (Intel Xeon)."]}}